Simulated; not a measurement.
{"formula": "Ba2Mg2Sb3", "space_group": "C2/m", "property": "refractive index and optical absorption", "method": {"name": "r²SCAN+rVV10 by independent particles, moved to HSE06's gap, without excitons, local fields, phonons or spin–orbit coupling", "program": "dft", "known_error": "In our tests on 54 crystals with direct gaps over 1.2 eV, it missed the refractive index measured below the gap by 3% on average, while Abbe numbers were about a quarter too high, and absorption near the edge was often only half the measured."}, "notes": ["Local fields, which are strong in a molecule or a molecular ion, would lower the index most along its bonds, and can halve the birefringence. If p, d or f levels of Sb form a band edge, spin–orbit coupling mixes them, which can brighten a weak or forbidden transition, though not one that parity forbids, and can shrink the spread between polarisations.", "Coordinates of k are in the reciprocal axes of the conventional cell."], "caution": "Some of these results are doubtful; see the notes after them.", "structure": {"cell": {"a": 18.174, "b": 4.817, "c": 13.476, "beta": 126.14}, "sites": [["Ba", "4i", 0.1088, 0, 0.4554], ["Ba", "4i", 0.2327, 0, 0.8346], ["Mg", "4i", 0.0855, 0, 0.1526], ["Mg", "4i", 0.4636, 0, 0.1847], ["Sb", "4i", 0.111, 0, 0.9598], ["Sb", "4i", 0.3466, 0, 0.6992], ["Sb", "4i", 0.4252, 0, 0.3727]], "relaxed_in": "r²SCAN+rVV10", "starting_structure": "a calculated one from the Alexandria database"}, "values": {"refractive_index_at_long_wavelengths": 3.14, "electronic_permittivity": 9.85, "refractive_index_at_589_nm": 3.59, "refractive_index_at_589_nm_by_polarisation": {"at 58° from a": 3.46, "along b": 3.52, "at 22° from c": 3.8}, "birefringence_at_long_wavelengths": 0.213, "birefringence_at_589_nm": 0.34, "abbe_number": null, "onset_of_direct_absorption_at_1_per_μm_eV": 0.94, "onset_above_band_gap_eV": 0.22, "onset_of_direct_absorption_at_10_per_μm_eV": 1.74, "direct_absorption_at_589_nm_per_μm": 9.6, "efficiency_of_an_ideal_solar_cell_0.5_μm_thick_by_direct_absorption_percent": 19.1}, "ground_state": {"method": "r²SCAN+rVV10", "program": "dft", "energy_above_hull_meV_per_atom": 0, "magnetic_order": "none"}, "notes_on_the_results": {"notes": ["Every transition is moved up by 0.24 eV, which makes the least direct gap 0.78 eV, as in HSE06. The band gap in HSE06 is 0.72 eV, and without phonons nothing is absorbed between the two.", "The transition across r²SCAN+rVV10's least direct gap, at a point near k = (0.58, 0, 0.02), is weak: its Kane energy 2|p|²/m is 0.03 eV, as a mean over polarisations. The first transition at that point whose mean Kane energy is 1 eV or more lies 1.40 eV higher.", "Some polarisation reaches 1 per μm at 0.86 eV, and at 1.30 eV all of them do, a spread of 0.44 eV. The first polarisation lies along b and the last at 11° from c, 90° apart.", "Up to 8 eV, the mean ε₂, smoothed by 0.1 eV, has a peak of 16 at 3.9 eV.", "Light of 589 nm lies above the direct gap, so the index there is the real part of a complex one, which we haven't tested and which can change fast with the wavelength. The mean index rises by 0.2549 from 656 to 486 nm, for an Abbe number of 10.2, which doesn't count, since the crystal absorbs at or near those wavelengths.", "Sunlight (AM1.5G) offers 59.4 mA/cm² above the band gap of 0.72 eV, of which a film 500 nm thick on a mirror, with no reflection at its front, absorbs 47.1 by direct transitions. With only the radiative loss of a perfect absorber with that gap, a film's efficiency would be 19.1%.", "The onsets share the error of HSE06's gap. In our tests on 27 semiconductors to which it gave under 1 eV, HSE06 missed the measured gap by 0.2 eV on average.", "The remaining notes are on the crystal's structure and ground state.", "In r²SCAN+rVV10, a gap as narrow as this crystal's is often half the real one, or less."]}, "run_times": {"this_property": ["HSE06 single point with band energies (14 atoms, 36 k-points, bands at 5 k-points): 27 s on 32 vCPUs (AMD EPYC).", "r²SCAN+rVV10 single point with independent-particle optics (14 atoms, 81 k-points, 187 bands, k·p interpolation between the k-points): 42 s on 16 vCPUs (AMD EPYC).", "r²SCAN+rVV10 single point with independent-particle optics (14 atoms, 81 k-points, 1 k-point for the optics, 44 empty bands): 23 s on 16 vCPUs (AMD EPYC).", "Together these used 32 vCPU-minutes."]}}